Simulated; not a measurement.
{"formula": "TaSe2", "space_group": "C2/m", "property": "relaxed structure and formation energy", "method": {"name": "r²SCAN+rVV10", "program": "dft", "known_error": "On layered crystals in our tests, it missed measured formation enthalpies by 0.08 eV per atom and volumes by 1.9% on average. Its competing phases and elements may have used any of our builds. Put on one zero, their energies agreed within 0.13 meV per atom in nine of ten, but about one magnetic run in fifty ended in another state."}, "notes": ["A learned potential took the relaxation's first steps, and DFT finished it. No distortion of lower symmetry was looked for, except any that an order of spins or orbitals brings, so the crystal may be unstable against one.", "The values with spin–orbit coupling rest on a further run, with no atom moved. All the others leave it out.", "The hull is built from a list of measured and predicted phases of these elements, in the same method. Most of those were relaxed by a learned potential and then loosely by DFT, which in a few left the potential's cell as it was.", "In our tests the cohesive energies of 22 transition metals missed by 0.4 eV per atom on average, and a compound carries its elements' errors in proportion.", "A label such as Se1 counts that element's sites, in the structure's order.", "The formation energy is relative to bcc Ta and trigonal Se."], "caution": "Some of these results are doubtful; see the notes after them.", "structure": {"cell": {"a": 12.292, "b": 3.403, "c": 6.768, "beta": 110.12}, "sites": [["Ta", "4i", 0.1224, 0, 0.0529], ["Se", "4i", 0.216, 0, 0.7544], ["Se", "4i", 0.4759, 0, 0.7588]], "relaxed_in": "r²SCAN+rVV10", "before_relaxation": {"source": "a calculated one from the Alexandria database", "space_group": "C2/m", "cell": {"a": 12.294, "b": 3.419, "c": 7.324, "beta": 108.29}, "sites": [["Ta", "4i", 0.1233, 0, 0.0488], ["Se", "4i", 0.2182, 0, 0.7696], ["Se", "4i", 0.4796, 0, 0.7785]]}}, "values": {"formation_energy_eV_per_atom": -0.883, "energy_above_hull_meV_per_atom": 56, "cohesive_energy_eV_per_atom": 5.46, "band_gap_eV": 0.27, "gap_is_direct": false, "least_direct_gap_eV": 0.47, "density_g_per_cm3": 8.47, "volume_Å3_per_atom": 22.15, "magnetic_order": "none", "formation_energy_with_spin_orbit_eV_per_atom": -0.88, "band_gap_with_spin_orbit_eV": 0.29, "least_direct_gap_with_spin_orbit_eV": 0.48, "dimensions_of_bonding": 2, "is_polar": false, "nearest_neighbours_Å": {"Ta–Se": 2.6}, "neighbours": {"Ta": "7 Se (2 at 2.60, 3 at 2.65 and 2 at 2.76 Å) and 3 Ta (1 at 2.84 and 2 at 3.40 Å)", "Se1": "3 Ta (2 at 2.60 and 1 at 2.65 Å)", "Se2": "4 Ta (2 at 2.65 and 2 at 2.76 Å) and 2 Se at 3.11 and 3.18 Å"}, "lowest_mixture_of_other_formulas": [{"formula": "Ta7Se12", "space_group": "C2/m", "share_of_atoms": 0.704, "formation_energy_eV_per_atom": -0.915, "structure_is_by_analogy": true}, {"formula": "TaSe3", "space_group": "P2_1/m", "share_of_atoms": 0.296, "formation_energy_eV_per_atom": -0.762, "structure_is_from": "the Materials Project"}], "energy_above_that_mixture_meV_per_atom": -13}, "measured": ["Measured on TaSe2 (2H, P63/mmc): band gap 0 eV (a metal, no gap).", "Measured on TaSe2 (P63/mmc): band gap 0 eV (a metal, no gap).", "Measured on TaSe2 (α): density 8.6 g/cm³.", "Measured on TaSe2 (2H, P63/mmc): density 8.66 g/cm³.", "Measured on TaSe2 (P63/mmc): volume 21.75 Å³/atom (diffraction).", "Measured on TaSe2 (P63/mmc): volume 21.58 Å³/atom (diffraction)."], "notes_on_the_results": {"notes": ["With a gap as narrow as this crystal's, r²SCAN+rVV10 can put the wrong valley lowest, as it does in Ge.", "Through its 7 Se, Ta shares faces with 3 Ta, and edges with 4 Ta.", "The strongest bonds, judged by their lengths, form layers, and the shortest contact between those is Se–Se at 3.75 Å.", "The crystal lies 56 meV per atom above another structure of this formula, a measured one (COD 2310532) in space group P6_3/mmc. That structure has a formation energy of −0.938 eV per atom and 22.2 Å³ per atom, and is listed with 6 atoms in its primitive cell. On its own mesh of k-points, that structure's gap is zero in r²SCAN+rVV10 (a full calculation may find another magnetic order, and a gap that differs by about 1 eV).", "No moments survive from a start with parallel spins.", "The band gap is indirect, from a point near k = (0.96, 0.29, −0.46) to a point near k = (1, 0.43, −0.5). At their nearest, the two edges' k-points lie 0.26 Å⁻¹ apart. The least direct gap lies at a point near k = (1, 0.33, −0.5). Here k is in the reciprocal axes of the conventional cell.", "In r²SCAN+rVV10, a gap as narrow as this crystal's is often half the real one, or less."]}, "run_times": {"relaxation_and_ground_state": ["The learned potential PET-MAD, first guess at the structure, which DFT may not use (6 atoms): 22 s on 4 vCPUs (AMD EPYC).", "r²SCAN+rVV10 single point, 5 runs (6 atoms): from 5 s (96 k-points) to 12 s (60 k-points, spin-polarised) on 4 vCPUs, summing to 46 s.", "r²SCAN+rVV10 relaxation, 3 runs (6 atoms): from 10 s (288 k-points, 2 steps) to 13 s (144 k-points, 5 steps) on 16 vCPUs (Intel Xeon), summing to 35 s.", "r²SCAN+rVV10 single point with band energies (6 atoms, 200 k-points, bands at 241 k-points): 16 s on 16 vCPUs (Intel Xeon).", "r²SCAN+rVV10 single point with band energies, 2 runs (6 atoms, 200 k-points): 16 s (bands at 15 k-points) and 21 s (bands at 31 k-points) on 4 vCPUs (Intel Xeon).", "r²SCAN+rVV10+SOC single point with band energies (6 atoms, 96 k-points, bands at 15 k-points): 9 s on 16 vCPUs (Intel Xeon).", "Together these used 23 vCPU-minutes."]}}